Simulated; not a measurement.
{"material": "amorphous Ga₀.₉Al₀.₁O₁.₅ on GaN", "family": "amorphous insulators on GaN and silicon carbide", "design": {"channel": "GaN", "host": "Ga", "guest": "Al", "share": 0.1, "nitrogen": 0}, "what": "one cell of amorphous Ga₀.₉Al₀.₁O₁.₅", "formula": "Al5Ga45O75", "method": "Quenched from the melt with the learned potential PET-MAD, which also gave the vibrations, and relaxed with its cell in r²SCAN (our DFT code). The gap with vibrations is from one snapshot, so its difference from the gap at rest is noisy. A gap is at Γ. It passes over one filled level for every 20 anions, and up to as many empty ones that are spread over fewer than ten atoms. The optical permittivity is from r²SCAN in VASP.", "check_against_measurements": {"summary": "Barriers for holes were compared with 18 photoemission values from three groups, mostly of simple oxides on GaN. A change of insulator within one group's values was 0.63 eV off, against 1.03 eV for predicting no change, but among the metal oxides alone it was hardly better than predicting no change. Barriers for electrons failed the same check (1.6 eV off, no better than no change), and oxynitrides, the interface's own dipole and the other properties are unchecked.", "properties": {"barrier for holes": {"bar": "missed, with an error in a change of 0.63 eV, where 0.5 was allowed and predicting no change gives 1.03", "least_change_taken_as_resolved": "0.65 eV"}}, "failed": {"barrier for electrons": "an error in a change of 1.63 eV, against a bar of 0.50 and 1.60 for predicting no change"}}, "known_limit": "Against 12 measured cases on GaN and SiC, ten of this method's conduction edges were within about 0.8 eV, as often high as low. MgO's was about 3 eV too low, and that of an oxide of Al and Ti 1.5 eV too high. So a change in the barrier for electrons between insulators was no better than predicting none.", "caveats": ["By our own rule, a cell is partly crystallised if its cations' strongest Bragg peak is over half a perfect crystal's. Glassy ones have 0.15 to 0.4 of it, and some lie between.", "The hybrid's gaps of these glasses can miss those of real films by about 2 eV either way. Silica's is 9.9 eV against a measured 8.9 (Afanas'ev and Stesmans, 2000), and MgO's barriers on GaN are 2.3 eV for holes and 0.1 for electrons, against a measured 1.2 and 2.8 (Supardan and colleagues, 2019)."], "quench_ps": 14.7, "partly_crystallised": false, "density_g_cm3": 4.989, "optical_permittivity_zz": 3.411, "gap_ev": {"r2scan": 2.687, "hse06": 3.861, "dielectric_dependent_pbe0": 5.039, "dielectric_dependent_pbe0_with_vibrations": 4.897}, "cations": {"Al": {"anions_around": 4.4, "median_bond_angstrom": 1.777}, "Ga": {"anions_around": 4.533, "median_bond_angstrom": 1.882}}, "largest_force_left_ev_angstrom": 0.019, "structure_from_learned_potential": {"lattice_angstrom": [[11.424, 0.0, 0.0], [0.0, 11.424, 0.0], [0.0, 0.0, 11.424]], "sites_fractional": [["Al", 0.4503, 0.7364, 0.9559], ["O", 0.5239, 0.4078, 0.9978], ["O", 0.8463, 0.7523, 0.4374], ["O", 0.6778, 0.7392, 0.6037], ["Ga", 0.6975, 0.4087, 0.7523], ["O", 0.1882, 0.0513, 0.9639], ["O", 0.8906, 0.2536, 0.2369], ["Ga", 0.0865, 0.8976, 0.6542], ["O", 0.6545, 0.1818, 0.5978], ["Ga", 0.8962, 0.093, 0.2636], ["Ga", 0.9655, 0.629, 0.7297], ["O", 0.616, 0.9702, 0.6777], ["O", 0.5651, 0.1615, 0.3961], ["Al", 0.8393, 0.3308, 0.1159], ["O", 0.7572, 0.8282, 0.8075], ["Ga", 0.1537, 0.2069, 0.5767], ["O", 0.6038, 0.0959, 0.9267], ["O", 0.756, 0.0368, 0.199], ["O", 0.0161, 0.9746, 0.7804], ["O", 0.2512, 0.6254, 0.6939], ["O", 0.8529, 0.9991, 0.9765], ["Ga", 0.3987, 0.8428, 0.4902], ["O", 0.6789, 0.9476, 0.4367], ["Ga", 0.1117, 0.0967, 0.8344], ["O", 0.4487, 0.79, 0.3429], ["Ga", 0.85, 0.9587, 0.8008], ["O", 0.9079, 0.7833, 0.1152], ["O", 0.8718, 0.1241, 0.422], ["Ga", 0.6086, 0.2978, 0.4869], ["O", 0.2924, 0.1488, 0.5175], ["Ga", 0.5348, 0.2402, 0.9802], ["Ga", 0.963, 0.9333, 0.0736], ["O", 0.7038, 0.6495, 0.0389], ["Ga", 0.5906, 0.817, 0.7182], ["Ga", 0.9849, 0.675, 0.484], ["O", 0.5946, 0.2928, 0.8055], ["Ga", 0.4023, 0.4159, 0.4489], ["Ga", 0.877, 0.7441, 0.2725], ["O", 0.449, 0.1358, 0.7341], ["O", 0.6523, 0.5931, 0.4061], ["Ga", 0.5867, 0.0527, 0.5227], ["Ga", 0.0884, 0.3376, 0.9912], ["Ga", 0.3595, 0.4284, 0.9653], ["O", 0.6571, 0.4571, 0.6093], ["O", 0.3866, 0.5784, 0.4633], ["Ga", 0.2661, 0.6218, 0.0991], ["O", 0.0104, 0.0024, 0.2086], ["Ga", 0.209, 0.4645, 0.752], ["O", 0.2546, 0.9696, 0.3244], ["Ga", 0.2462, 0.6347, 0.5293], ["O", 0.1119, 0.5681, 0.4766], ["O", 0.0675, 0.9771, 0.5116], ["O", 0.3072, 0.4672, 0.1327], ["O", 0.0423, 0.4901, 0.7458], ["Ga", 0.6521, 0.4957, 0.0174], ["O", 0.8894, 0.5834, 0.2678], ["Ga", 0.4464, 0.2969, 0.7228], ["O", 0.2688, 0.3761, 0.3807], ["Al", 0.9397, 0.0684, 0.5483], ["O", 0.0398, 0.7651, 0.3457], ["O", 0.8486, 0.3474, 0.7521], ["O", 0.5637, 0.728, 0.8521], ["Ga", 0.8756, 0.2883, 0.3974], ["O", 0.1006, 0.6082, 0.0841], ["Al", 0.4003, 0.8808, 0.1992], ["O", 0.7252, 0.428, 0.1483], ["Ga", 0.8666, 0.225, 0.8558], ["Ga", 0.502, 0.1504, 0.2507], ["O", 0.1934, 0.4315, 0.9176], ["O", 0.0351, 0.7463, 0.6358], ["O", 0.3729, 0.2477, 0.9815], ["O", 0.1098, 0.2133, 0.4072], ["O", 0.28, 0.7781, 0.1407], ["O", 0.5004, 0.8018, 0.089], ["O", 0.2443, 0.9123, 0.6905], ["O", 0.959, 0.4124, 0.0607], ["O", 0.7143, 0.8051, 0.2482], ["O", 0.9936, 0.1915, 0.6276], ["O", 0.4432, 0.776, 0.639], ["O", 0.5943, 0.1956, 0.1273], ["O", 0.025, 0.227, 0.8865], ["Ga", 0.2365, 0.3532, 0.2205], ["Ga", 0.005, 0.7097, 0.0061], ["O", 0.0825, 0.8508, 0.9882], ["Ga", 0.2837, 0.1412, 0.067], ["Ga", 0.7223, 0.5904, 0.5507], ["Ga", 0.6558, 0.465, 0.2948], ["O", 0.4365, 0.9885, 0.5295], ["O", 0.3392, 0.1917, 0.2389], ["O", 0.3647, 0.4158, 0.788], ["Ga", 0.7681, 0.8539, 0.5336], ["Ga", 0.2389, 0.8963, 0.0087], ["O", 0.8613, 0.9532, 0.6174], ["O", 0.1662, 0.2543, 0.1074], ["O", 0.3409, 0.9887, 0.0981], ["O", 0.7348, 0.359, 0.3987], ["O", 0.5234, 0.3881, 0.3508], ["O", 0.96, 0.3852, 0.4896], ["O", 0.8794, 0.5875, 0.5965], ["O", 0.9163, 0.6698, 0.8779], ["O", 0.5493, 0.5874, 0.2149], ["Ga", 0.9787, 0.3666, 0.6517], ["Ga", 0.2449, 0.1268, 0.3643], ["O", 0.7919, 0.108, 0.7813], ["O", 0.1612, 0.3685, 0.6113], ["Ga", 0.0047, 0.519, 0.1836], ["O", 0.5174, 0.9834, 0.2452], ["Ga", 0.1143, 0.4041, 0.4327], ["O", 0.2097, 0.1425, 0.7199], ["Ga", 0.1387, 0.8814, 0.3862], ["Ga", 0.5017, 0.639, 0.3629], ["Ga", 0.3146, 0.7723, 0.7378], ["Al", 0.6612, 0.9454, 0.2841], ["O", 0.714, 0.5227, 0.865], ["O", 0.2445, 0.7897, 0.4853], ["O", 0.4629, 0.332, 0.5677], ["O", 0.0918, 0.4222, 0.2699], ["O", 0.7965, 0.2371, 0.0027], ["Ga", 0.7377, 0.6898, 0.8851], ["O", 0.371, 0.6045, 0.973], ["Ga", 0.719, 0.0905, 0.0431], ["O", 0.3352, 0.8202, 0.8922], ["Ga", 0.6211, 0.7194, 0.1543], ["Ga", 0.3368, 0.056, 0.6474], ["Ga", 0.6234, 0.1174, 0.7579]]}, "structure_after_r2scan": {"lattice_angstrom": [[11.543, -0.072, 0.11], [-0.072, 11.432, -0.073], [0.11, -0.073, 11.283]], "sites_fractional": [["Al", 0.4485, 0.7373, 0.9561], ["O", 0.5223, 0.4119, 0.002], ["O", 0.8497, 0.761, 0.4337], ["O", 0.6755, 0.7403, 0.5999], ["Ga", 0.6996, 0.4069, 0.7533], ["O", 0.1875, 0.0508, 0.964], ["O", 0.8883, 0.2551, 0.2359], ["Ga", 0.0892, 0.8959, 0.6542], ["O", 0.6531, 0.1833, 0.5998], ["Ga", 0.8945, 0.0943, 0.2597], ["Ga", 0.9664, 0.6271, 0.7255], ["O", 0.6164, 0.9693, 0.6786], ["O", 0.5641, 0.1617, 0.398], ["Al", 0.8384, 0.3332, 0.1159], ["O", 0.7589, 0.8268, 0.8042], ["Ga", 0.1584, 0.2054, 0.5757], ["O", 0.6023, 0.0967, 0.928], ["O", 0.753, 0.0398, 0.198], ["O", 0.0153, 0.9744, 0.7798], ["O", 0.2485, 0.6247, 0.696], ["O", 0.8512, 0.9985, 0.9741], ["Ga", 0.4011, 0.8397, 0.4935], ["O", 0.6782, 0.95, 0.4361], ["Ga", 0.1107, 0.0956, 0.8353], ["O", 0.4524, 0.7883, 0.3448], ["Ga", 0.8493, 0.9593, 0.7967], ["O", 0.9069, 0.7824, 0.1131], ["O", 0.8754, 0.1243, 0.4218], ["Ga", 0.607, 0.2986, 0.4892], ["O", 0.2967, 0.1463, 0.5157], ["Ga", 0.5355, 0.2441, 0.9821], ["Ga", 0.9615, 0.9323, 0.0671], ["O", 0.7021, 0.6538, 0.0402], ["Ga", 0.5903, 0.8162, 0.7195], ["Ga", 0.9845, 0.6769, 0.4782], ["O", 0.5939, 0.2938, 0.8088], ["Ga", 0.4013, 0.4134, 0.4502], ["Ga", 0.8716, 0.7436, 0.2695], ["O", 0.4492, 0.1359, 0.7356], ["O", 0.651, 0.5921, 0.4063], ["Ga", 0.5853, 0.0533, 0.5241], ["Ga", 0.0881, 0.3354, 0.9936], ["Ga", 0.3596, 0.4306, 0.966], ["O", 0.6596, 0.456, 0.6104], ["O", 0.3853, 0.5762, 0.4652], ["Ga", 0.2638, 0.624, 0.1008], ["O", 0.0074, 0.005, 0.2019], ["Ga", 0.2086, 0.4642, 0.7537], ["O", 0.2636, 0.9632, 0.3212], ["Ga", 0.2437, 0.6326, 0.5292], ["O", 0.1104, 0.5676, 0.4759], ["O", 0.073, 0.9746, 0.5101], ["O", 0.304, 0.47, 0.1337], ["O", 0.0418, 0.4893, 0.7445], ["Ga", 0.6502, 0.4998, 0.0199], ["O", 0.8922, 0.584, 0.2735], ["Ga", 0.4468, 0.2969, 0.727], ["O", 0.2682, 0.3776, 0.3813], ["Al", 0.9467, 0.0668, 0.5445], ["O", 0.0455, 0.7624, 0.342], ["O", 0.8484, 0.3454, 0.7519], ["O", 0.5646, 0.7285, 0.8541], ["Ga", 0.8713, 0.2883, 0.3989], ["O", 0.1001, 0.6099, 0.0852], ["Al", 0.3937, 0.8858, 0.2032], ["O", 0.7261, 0.431, 0.1473], ["Ga", 0.8679, 0.2234, 0.8543], ["Ga", 0.5018, 0.1521, 0.252], ["O", 0.1921, 0.4304, 0.9185], ["O", 0.0369, 0.7454, 0.633], ["O", 0.3752, 0.2493, 0.9797], ["O", 0.1154, 0.2071, 0.4066], ["O", 0.2759, 0.7803, 0.1444], ["O", 0.495, 0.8019, 0.0915], ["O", 0.2445, 0.9116, 0.6928], ["O", 0.9604, 0.4125, 0.0625], ["O", 0.7112, 0.8068, 0.2472], ["O", 0.9984, 0.1885, 0.6298], ["O", 0.4436, 0.775, 0.6417], ["O", 0.5945, 0.1998, 0.1285], ["O", 0.0241, 0.2256, 0.8873], ["Ga", 0.2358, 0.353, 0.2209], ["Ga", 0.0055, 0.707, 0.0048], ["O", 0.0834, 0.8482, 0.9851], ["Ga", 0.2857, 0.1414, 0.0644], ["Ga", 0.7217, 0.5909, 0.551], ["Ga", 0.6541, 0.4637, 0.2949], ["O", 0.4371, 0.9866, 0.532], ["O", 0.3409, 0.1914, 0.2375], ["O", 0.3645, 0.4175, 0.7888], ["Ga", 0.7659, 0.8577, 0.532], ["Ga", 0.2376, 0.8967, 0.0094], ["O", 0.8634, 0.9545, 0.6141], ["O", 0.1681, 0.2535, 0.1067], ["O", 0.3419, 0.9901, 0.095], ["O", 0.7332, 0.3589, 0.3984], ["O", 0.5225, 0.3854, 0.3499], ["O", 0.9609, 0.3805, 0.4916], ["O", 0.878, 0.5915, 0.5918], ["O", 0.916, 0.6696, 0.8763], ["O", 0.5484, 0.586, 0.2142], ["Ga", 0.9814, 0.3612, 0.6538], ["Ga", 0.2489, 0.1224, 0.3621], ["O", 0.7904, 0.1075, 0.7806], ["O", 0.1635, 0.3672, 0.6108], ["Ga", 0.007, 0.5191, 0.1872], ["O", 0.5155, 0.9848, 0.2455], ["Ga", 0.1143, 0.4043, 0.4344], ["O", 0.2108, 0.1435, 0.721], ["Ga", 0.1461, 0.8752, 0.3851], ["Ga", 0.5018, 0.6374, 0.3649], ["Ga", 0.3132, 0.7722, 0.7389], ["Al", 0.6578, 0.9472, 0.2828], ["O", 0.7135, 0.5241, 0.8648], ["O", 0.2476, 0.7873, 0.4859], ["O", 0.4626, 0.3334, 0.57], ["O", 0.0912, 0.4203, 0.2708], ["O", 0.7962, 0.2381, 0.0024], ["Ga", 0.7392, 0.6909, 0.8846], ["O", 0.368, 0.6059, 0.9719], ["Ga", 0.7177, 0.0924, 0.0418], ["O", 0.3353, 0.8198, 0.8936], ["Ga", 0.6141, 0.7226, 0.1551], ["Ga", 0.3369, 0.0568, 0.6492], ["Ga", 0.6231, 0.1174, 0.7594]]}, "run_times": ["r²SCAN and HSE06 on the channel's crystal in our DFT code (4 atoms): 11 s on 16 vCPUs (Intel Xeon).", "melt, quench and vibrations of the glass with PET-MAD, 6 runs (125 atoms): 2,692 to 2,818 s each on 4 vCPUs (AMD EPYC).", "r²SCAN relaxation of the glass in our DFT code, 6 runs (125 atoms): 127 to 565 s each on 16 vCPUs (AMD EPYC, Intel Xeon).", "levels of the glass in our DFT code, once with HSE06 and twice with dielectric-dependent PBE0, 6 runs (125 atoms): 370 to 1,237 s each on 16 vCPUs (AMD EPYC, Intel Xeon).", "melt and quench of the insulator on the channel with PET-MAD, 10 runs (307 atoms): 1,261 to 2,136 s each on 16 vCPUs (AMD EPYC).", "r²SCAN relaxation of the stack in our DFT code, 10 runs (397 atoms): 317 to 622 s each on 16 vCPUs (AMD EPYC, Intel Xeon)."]}